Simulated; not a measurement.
{"formula": "C4H6CoN14", "space_group": "P-1", "property": "surface energy and band edges", "of": {"face": "(1 0 -1)", "termination": "H, with H at 0.27 Å, H at 0.45 Å, CN at 0.73 Å, C at 1.28 Å, HN (out of H3N2) at 1.50 Å, H2N (out of H3N2) at 1.74 Å, C at 2.05 Å, 2 N at 2.27 Å, C at 2.39 Å, N at 2.61 Å, N at 3.06 Å and 2 N at 3.35 Å beneath it as cut"}, "method": {"name": "r²SCAN+rVV10 on a slab", "program": "dft"}, "notes": ["The cut isn't flat, but goes round some atoms.", "The cut breaks 2.1 Co–N (2.08 Å) bonds per nm², for the two new faces together.", "The slab is bare and stoichiometric. A learned potential (PET-OMat) chose its cut and starting positions, from which r²SCAN+rVV10 relaxed it, with its middle held.", "The remaining notes are on the crystal's structure and ground state.", "r²SCAN makes azides too stable beside N₂. So an azide can seem stable though the real one would release energy by giving off N₂.", "Without a U, the gap in r²SCAN+rVV10 of a compound with moments on an open d shell can be several times too narrow.", "r²SCAN+rVV10 can choose the wrong magnetic order, or give one to a crystal that really has none."], "caution": "Some of these results are doubtful; see the notes after them.", "values": {"surface_energy_J_per_m2": null, "ionisation_energy_eV": null, "electron_affinity_eV": null}, "structure": {"cell": {"a": 6.559, "b": 8.867, "c": 9.338, "alpha": 76.11, "beta": 88.14, "gamma": 70.22}, "sites": [["Co", "1a", 0, 0, 0], ["Co", "1f", 0.5, 0, 0.5], ["C", "2i", 0.0121, 0.2311, 0.4286], ["C", "2i", 0.2302, 0.2465, 0.8798], ["C", "2i", 0.3284, 0.5225, 0.6618], ["C", "2i", 0.3891, 0.4772, 0.8261], ["N", "2i", 0.0446, 0.4731, 0.3527], ["N", "2i", 0.0974, 0.6088, 0.6267], ["N", "2i", 0.1135, 0.8897, 0.2203], ["N", "2i", 0.1347, 0.2679, 0.0977], ["N", "2i", 0.1367, 0.1836, 0.9944], ["N", "2i", 0.2189, 0.2126, 0.4418], ["N", "2i", 0.2225, 0.3788, 0.0491], ["N", "2i", 0.2333, 0.3651, 0.3935], ["N", "2i", 0.2634, 0.8897, 0.2853], ["N", "2i", 0.2957, 0.8674, 0.9184], ["N", "2i", 0.2824, 0.3678, 0.9118], ["N", "2i", 0.3167, 0.8821, 0.7909], ["N", "2i", 0.334, 0.8929, 0.6639], ["N", "2i", 0.4167, 0.8817, 0.3525], ["H", "2i", 0.0629, 0.8623, 0.5484], ["H", "2i", 0.2597, 0.2079, 0.7779], ["H", "2i", 0.3421, 0.5859, 0.8713], ["H", "2i", 0.3745, 0.4132, 0.6173], ["H", "2i", 0.4148, 0.6039, 0.6067], ["H", "2i", 0.4351, 0.5838, 0.1571]], "relaxed_in": "r²SCAN+rVV10", "starting_structure": "a measured one from the Crystallography Open Database", "slab": {"atoms": 200, "thickness_A": 20.9, "surface_cell": {"a": 8.87, "b": 11.56, "gamma": 112.4}}}, "ground_state": {"method": "r²SCAN+rVV10", "program": "dft", "energy_above_hull_meV_per_atom": 370, "magnetic_order": "antiferromagnetic"}, "notes_on_the_results": {"notes": ["More than 3.5 Å below the face, neighbouring atoms move 0.5 Å against each other as the slab relaxes, so it may no longer be a piece of this crystal. So its figures are unreliable, and none is given as a value.", "The remaining notes are on the crystal's structure and ground state.", "Its volume ends 5% smaller than in the measured structure from which it began."], "on_the_method": {"known_error": "None applies, since it gives no value."}}, "run_times": {"this_property": ["The learned potential PET-OMat, first guess at the structure, which DFT may not use (100 atoms): 59 s on 4 vCPUs (AMD EPYC).", "The learned potential PET-OMat, screening and relaxations of candidate slabs, 5 runs: from 11 s (at most 96 atoms) to 32 min (at most 200 atoms, 9 faces) on 16 vCPUs, summing to 57 min.", "r²SCAN+rVV10 relaxation in a fixed cell, 6 runs (spin-polarised, cell with vacuum): from 4.0 min (100 atoms, 4 k-points, 12 steps) to 35 min (300 atoms, 4 k-points, 16 steps) on 16 vCPUs (Intel Xeon), summing to 89 min.", "r²SCAN+rVV10 single point, 8 runs (spin-polarised): from 2.4 min (100 atoms, 48 k-points) to 16 min (200 atoms, 12 k-points, cell with vacuum) on 16 vCPUs (Intel Xeon), summing to 70 min.", "r²SCAN+rVV10 single point with band energies, 4 runs (spin-polarised): from 48 s (100 atoms, 8 k-points, bands at 1 k-point) to 31 min (300 atoms, 6 k-points, bands at 14 k-points, cell with vacuum) on 16 vCPUs (Intel Xeon), summing to 79 min.", "HSE06 single point with band energies (100 atoms, 8 k-points, bands at 2 k-points, spin-polarised): 3.5 min on 32 vCPUs (Intel Xeon).", "Together these used 81 vCPU-hours.", "These runs were for 3 cuts of its faces together."]}}